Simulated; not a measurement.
{"formula": "MoMn2B4", "space_group": "Immm", "property": "electric field gradients and quadrupole couplings", "method": {"name": "r²SCAN", "program": "dft", "known_error": "In our tests on 74 crystals, none a known magnet or with a U, 83 quadrupole couplings lay typically 10% from the measured ones, but small ones can be far off, and in four salts with nearly degenerate d orbitals Fe's Mössbauer splittings were mostly 1.6 to 3 times too large."}, "notes": ["The gradients are for atoms at rest. Vzz is the tensor's principal value of largest size. A coupling is the size of eQVzz/h, for the isotope's tabulated quadrupole moment Q (Stone, IAEA, INDC(NDS)-0833, 2021). A site's number counts its element's sites in the structure's order.", "The gradients are those of the magnetic state, whose order, uneven filling of the orbitals or slight distortion can give a site a gradient or an asymmetry that the structure's symmetry forbids. Where it makes a site's atoms differ, the largest is given. An NQR line leaves out the hyperfine field of that order, which would split it.", "The remaining notes are on the crystal's structure and ground state.", "r²SCAN can give a metal moments that are too large, or that the real one lacks, and can choose the wrong order."], "caution": "Some of these results are doubtful; see the notes after them.", "structure": {"cell": {"a": 3.006, "b": 3.084, "c": 12.892}, "sites": [["Mo", "2a", 0, 0, 0], ["Mn", "4j", 0.5, 0, 0.1867], ["B", "4i", 0, 0, 0.4288], ["B", "4j", 0.5, 0, 0.3542]], "relaxed_in": "r²SCAN", "starting_structure": "a calculated one from the Materials Project"}, "values": {"sites": {"Mo": {"Vzz_1e21_V_per_m2": 4.24, "asymmetry": 0.02, "isotope": "95Mo", "quadrupole_coupling_size_MHz": 2.26, "highest_NQR_line_MHz": 0.677}, "Mn": {"Vzz_1e21_V_per_m2": -1.75, "asymmetry": 0.23, "isotope": "55Mn", "quadrupole_coupling_size_MHz": 13.9, "highest_NQR_line_MHz": 4.14}, "B1": {"Vzz_1e21_V_per_m2": 0.08, "asymmetry": 0.74, "Vzz_axis": "along c (towards a neighbouring B)", "isotope": "11B", "quadrupole_coupling_size_MHz": 0.079, "highest_NQR_line_MHz": 0.043}, "B2": {"Vzz_1e21_V_per_m2": -0.18, "asymmetry": 0.47, "Vzz_axis": "along a", "isotope": "11B", "quadrupole_coupling_size_MHz": 0.178, "highest_NQR_line_MHz": 0.092}}}, "ground_state": {"method": "r²SCAN", "program": "dft", "energy_above_hull_meV_per_atom": 12, "magnetic_order": "ferromagnetic"}, "notes_on_the_results": {"notes": ["By Löwdin's projections, B1's p orbital along the axis of Vzz holds 0.86 electrons, and the two across it 0.89 each on average; B2's p orbital along the axis of Vzz holds 0.87 electrons, and the two across it 0.92 each on average. These counts move charge from anions to cations, so they compare only between sites with like neighbours, and to about 0.03 electron. So small an imbalance says little about the gradient.", "At Mo and Mn, a coarser mesh of k-points may change the gradient by up to a quarter, or by 0.04 × 10²¹ V/m² where it is small."]}, "run_times": {"this_property": ["r²SCAN single point with electric field gradients, 2 runs (7 atoms, spin-polarised): 24 s (3,087 k-points) and 2.4 min (6,561 k-points) on 16 vCPUs.", "r²SCAN single point (7 atoms, 1,536 k-points, spin-polarised): 30 s on 16 vCPUs (Intel Xeon).", "Together these used 53 vCPU-minutes."]}}